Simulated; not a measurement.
{"formula": "Na2PbNpO6", "space_group": "P2_1/c", "property": "effective masses", "method": {"name": "r²SCAN without spin–orbit coupling or phonons, as the bare bands' conductivity masses, averaged over each edge's carriers at 300 K", "program": "The DFT code and BoltzTraP2 26.3.1"}, "notes": ["A carrier's mass is the harmonic mean over directions.", "The distance to the next band is the least at one k-point, among the states within 0.1 eV of the edge.", "The moments are held in their order, which a real crystal may have lost at 300 K. Another order, even of nearly the same energy, can halve or double a heavy mass.", "Values are capped at 50 mₑ. A heavier mass is only rough, and the interpolation's noise can make it far too light.", "In reality an actinide's 5f bands are much changed by spin–orbit coupling and by correlation, which are left out, so the figures for any edge that is made of them are only a rough guide.", "Coordinates of k are in the reciprocal axes of the conventional cell.", "The remaining notes are on the crystal's structure and ground state.", "A partly filled 5f shell has several states in r²SCAN, and a calculation can end in one that is up to 0.1 eV per atom above the lowest, with another gap and another ranking of the magnetic orders.", "The ground state's moments on neptunium are the spins alone, without the orbital moments that spin–orbit coupling brings. The real moments on neptunium, and their order, may be quite different, or they may vanish.", "r²SCAN puts the filled 5f levels of neptunium too high and the empty ones too low, so the real gap may be much wider than r²SCAN's, as it was by 1.5 to 2 eV in our tests of three dioxides.", "With spin–orbit coupling a gap in r²SCAN is usually too narrow, so it needn't be nearer the real one than the gap without.", "r²SCAN can choose the wrong magnetic order, or give one to a crystal that really has none."], "caution": "Some of these results are doubtful; see the notes after them.", "structure": {"cell": {"a": 5.667, "b": 5.808, "c": 9.89, "beta": 124.86}, "sites": [["Na", "4e", 0.2394, 0.0425, 0.7488], ["Pb", "2a", 0, 0, 0], ["Np", "2d", 0.5, 0, 0.5], ["O", "4e", 0.1546, 0.1947, 0.4498], ["O", "4e", 0.2565, 0.7094, 0.4459], ["O", "4e", 0.3566, 0.0352, 0.2564]], "relaxed_in": "r²SCAN", "starting_structure": "a calculated one from the Alexandria database"}, "values": {"electron_mass_mₑ": 1.9, "electron_masses_by_direction_mₑ": {"along b": 1.1, "along a": 1.6, "normal to the ab plane": 34}, "electron_density_of_states_mass_mₑ": 3.0, "effective_density_of_conduction_states_at_300_K_per_cm3": 1.3e+20, "conduction_bottom_at": "zone-boundary point k = (0, 0.5, 0.5)", "distance_to_the_next_conduction_band_of_its_spin_eV": 0.08, "hole_mass_mₑ": "over 50", "hole_masses_by_direction_mₑ": {"along a": "over 50", "along b": "over 50", "normal to the ab plane": "over 50"}, "hole_density_of_states_mass_mₑ": 37, "effective_density_of_valence_states_at_300_K_per_cm3": 5.6e+21, "valence_top_at": "zone-boundary point k = (0, 0.5, 0.5)", "distance_to_the_next_valence_band_of_its_spin_eV": 0.37}, "ground_state": {"method": "r²SCAN", "program": "dft", "energy_above_hull_meV_per_atom": 26, "magnetic_order": "antiferromagnetic"}, "notes_on_the_results": {"notes": ["Holes, whose edge lies at the zone-boundary point k = (0, 0.5, 0.5): 850 mₑ along a, 4000 along b and 16000 normal to the ab plane, with a harmonic mean of 2000. Their density-of-states mass, with all bands and valleys, is 36.9 mₑ. At the edge's own wavevector, the next band of its spin lies 0.42 eV lower. Among the states within 0.1 eV of the edge, that vertical distance falls to about 0.37 eV.", "HSE06 puts the valence top at zone-boundary point k = (0.5, 0, 0), so the holes' masses may differ from these.", "The gap of these bands, 1.40 eV, is well under HSE06's, 2.70, so their edges may be other states than the real ones, or have other shapes."], "on_the_method": {"known_error": "We have no test on magnets or on bands as narrow as its holes', whose masses depend strongly on the functional, and whose real carriers often hop as small polarons."}}, "run_times": {"this_property": ["r²SCAN single point with band energies, 6 runs (20 atoms, 150 k-points, spin-polarised): from 2.0 min (bands at 1 k-point) to 2.7 min (bands at 320 k-points) on 16 vCPUs (Intel Xeon), summing to 14 min.", "BoltzTraP2, band interpolation and Boltzmann transport (20 atoms, 10 bands, 622 irreducible k-points): 7 s on 4 vCPUs (AMD EPYC).", "Together these used 3.8 vCPU-hours."]}}